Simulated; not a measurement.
{"material": "amorphous SiO₂/largely crystalline HfO₂ with an oxide layer of 75% Al and 25% Te", "family": "dipole layers between amorphous silica and largely crystalline hafnia", "design": {"dopant": "Al", "codopant": "Te", "share": 25}, "added_cations_1e14_per_cm2": {"Al": 5.44, "Te": 1.81}, "method": "Learned potentials made this structure. NEP89 quenched the two films, and PET-MAD relaxed them, and then, with every mass set to 25 u, melted the middle of the stack at 5000 K, held it at 3200 K for 4.5 ps, cooled it to 1400 K in 9 ps and then to 100 K, and relaxed it. r²SCAN at 500 eV (PAW, Γ point, dipole correction) then relaxed it for up to 12 steps, towards 0.12 eV/Å. Atoms tagged 0 stayed where the potentials put them, and those tagged 2 moved as one body. The undoped stacks' and crystalline oxides' values were calculated beforehand in the DFT code, with the same PAW files. A threshold shift is the vacuum step of a blank, which is the same stack with a layer of HfO₂, less this stack's.", "check_against_measurements": "This method missed its check: for six elements, differences between mean shifts were 0.32 V off, where 0.25 was allowed and predicting no change gives 0.44. That supports a large change's direction, and not its size. The other quantities are unchecked. Measured with Al alone, in other stacks: +40 mV for each 10¹⁴/cm² (Suarez-Segovia et al., IEEE Electron Device Letters), and +0.12 V for 0.56 nm of its oxide (Zheng et al., IEEE Transactions on Electron Devices, 2022). No measured shift was compared for Te.", "limits": "There is no silicon channel, gate metal or fixed charge, and the layer was put at the interface by hand. The potentials have no explicit long-range electrostatics. PET-MAD's energies favour large dipoles more than r²SCAN's do, so it probably exaggerates differences between layers. The slab's free faces can set its gap. The melt's height is fixed by an assumed volume for each oxide, which the added thickness mostly repeats.", "note": "This is one small glass. Its step scatters from glass to glass by 0.6 to 1.2 V, depending on the layer, so only the mean of many is a prediction. A state's shares are as the DFT code divides it among the atoms, and another division would give other shares.", "zero_of_the_shifts": "The blank only adds HfO₂ to HfO₂, which should shift nothing, yet its vacuum step lies 0.26 ± 0.05 V from that of the stack with no layer, for an unknown cause. So the zero of these shifts is unsure by about that much, and those from the blank were mostly more negative than the measured ones. This layer's mean shift is negative from the blank and positive from the stack with no layer, so the calculation doesn't show which way it moves a threshold.", "threshold_shift_of_all_cells_V": {"mean": -0.056, "standard_error": 0.079, "cells": 127, "mean_from_the_stack_with_no_layer": 0.21}, "r2SCAN": {"vacuum_step_hafnia_less_silica_eV": -1.409, "slab_gap_eV": 3.923, "highest_filled_state_shares": {"Si": 0.0, "O": 0.95, "Hf": 0.05, "Al": 0.0, "Te": 0.0}, "lowest_empty_state_shares": {"Si": 0.01, "O": 0.47, "Hf": 0.06, "Al": 0.02, "Te": 0.43}, "threshold_shift_V": -0.612, "largest_force_left_eV_per_angstrom": 0.107, "dopants": {"Al": {"effective_coordination_number": 4.09, "oxygen_bond_angstrom": 1.796, "share_of_its_oxygens_on_Si": 0.39, "share_of_its_oxygens_on_Hf": 0.61}, "Te": {"effective_coordination_number": 3.23, "oxygen_bond_angstrom": 1.921, "share_of_its_oxygens_on_Si": 0.14, "share_of_its_oxygens_on_Hf": 0.71}}, "Si_O_Si_bridges": 42, "oxygens_on_one_Si": 12, "O_O_bonds": 0}, "structure_from_the_learned_potentials": {"cell_angstrom": [10.5, 10.5, 29.0], "elements": "Si O O Si O O Si O O O O O O O O O O O Si Si O Si O O O O Si Si O O Si O O Si Si O Si O Si Si O O O O Si Si O O O O O O O Si Si O O O Si Si Si O O Si O O O Si O O O Si O Hf Hf O Hf O O O Hf O O Hf O O O O O O Hf Hf Hf O O O O Hf O Hf Hf O O Hf Hf O O Hf O Hf Hf O Hf O Hf O Hf O O O O O Hf O O Hf O O O Hf O O O O O O O O O O O Hf O Hf O O Al Al O O Al O O O O O O Al Te Al Te Al O O O", "tags": "110110010111001001101111011001000100010100000111100100100011011010001010111222122112212221121211222211121221122221121111221122121121211221221112111111111111111111111", "positions_angstrom": [[3.179, 8.269, 10.458], [3.586, 6.895, 9.71], [6.627, 9.704, 5.503], [10.24, 0.993, 11.292], [8.095, 6.041, 12.46], [6.718, 4.893, 7.696], [4.509, 2.993, 8.41], [5.894, 2.902, 9.235], [7.6, 8.615, 7.794], [2.279, 2.622, 10.813], [5.508, 6.001, 11.92], [7.179, 9.91, 10.085], [5.556, 5.339, 5.359], [1.045, 4.351, 6.02], [3.915, 9.618, 9.905], [8.348, 3.036, 8.36], [1.243, 9.675, 5.634], [7.364, 4.729, 10.319], [1.216, 5.282, 11.88], [0.204, 8.68, 6.41], [3.75, 8.048, 11.967], [7.347, 10.31, 11.666], [2.033, 0.061, 19.206], [0.23, 6.47, 12.386], [4.457, 6.346, 7.479], [7.202, 8.942, 12.502], [4.056, 6.52, 12.494], [7.862, 9.688, 6.579], [9.864, 2.401, 6.323], [0.851, 4.801, 10.383], [4.021, 10.445, 8.519], [7.293, 3.114, 5.911], [2.915, 6.08, 5.386], [1.002, 3.214, 9.989], [3.371, 5.82, 8.542], [4.822, 3.277, 6.83], [7.117, 3.914, 8.94], [0.296, 0.027, 10.132], [1.555, 5.878, 6.276], [6.986, 6.046, 11.214], [3.652, 4.265, 8.959], [3.831, 10.454, 5.399], [1.917, 5.953, 7.857], [3.85, 1.557, 8.609], [6.113, 4.17, 6.358], [5.653, 2.939, 16.119], [7.022, 7.254, 10.126], [0.956, 4.004, 12.889], [8.828, 0.49, 11.843], [1.891, 1.73, 6.252], [5.171, 9.845, 7.537], [3.822, 1.061, 13.46], [8.015, 0.734, 7.068], [0.844, 2.901, 6.756], [9.416, 6.463, 13.317], [9.223, 9.119, 5.901], [2.683, 10.059, 7.684], [0.941, 3.118, 8.37], [0.261, 9.001, 9.612], [7.765, 8.525, 9.44], [2.395, 0.167, 6.197], [2.759, 5.696, 11.937], [9.125, 7.875, 14.053], [8.362, 2.306, 6.889], [1.557, 8.329, 10.321], [4.749, 7.971, 5.48], [0.517, 7.113, 6.018], [4.431, 6.442, 5.865], [9.318, 8.34, 9.96], [0.293, 8.938, 8.017], [10.194, 2.462, 10.63], [5.069, 9.499, 5.938], [9.828, 5.395, 14.613], [3.917, 5.7, 19.143], [8.684, 0.115, 18.721], [3.642, 9.089, 21.821], [4.759, 7.34, 22.11], [6.124, 0.337, 23.583], [4.886, 7.405, 19.898], [3.64, 5.594, 21.822], [4.757, 0.339, 22.108], [4.901, 3.978, 19.929], [10.155, 8.991, 17.958], [7.422, 9.083, 23.211], [3.642, 2.091, 21.82], [10.097, 7.244, 19.991], [8.892, 5.586, 21.822], [6.168, 2.083, 21.624], [8.566, 0.333, 23.633], [8.699, 7.522, 16.472], [8.777, 7.218, 18.428], [2.174, 9.087, 23.215], [0.758, 5.427, 19.525], [3.318, 3.841, 23.634], [10.403, 3.701, 19.973], [8.504, 10.17, 14.814], [8.566, 3.832, 23.632], [4.756, 3.842, 22.108], [8.571, 7.335, 23.639], [7.419, 2.082, 23.209], [10.106, 8.966, 15.817], [0.795, 0.033, 15.554], [10.296, 5.811, 17.718], [2.171, 2.09, 23.21], [3.622, 4.933, 15.286], [0.875, 3.84, 23.584], [8.893, 9.083, 21.821], [1.132, 8.93, 19.527], [5.793, 9.773, 14.704], [10.01, 7.335, 22.113], [10.006, 3.834, 22.109], [0.922, 9.078, 21.631], [7.422, 5.584, 23.211], [10.155, 0.358, 19.999], [2.516, 1.536, 16.579], [3.323, 7.342, 23.641], [1.576, 2.135, 19.47], [6.916, 0.675, 19.318], [4.632, 0.247, 20.038], [3.446, 2.034, 18.433], [6.17, 9.081, 21.627], [6.13, 7.335, 23.584], [5.314, 2.086, 19.323], [5.803, 4.522, 15.622], [6.125, 3.838, 23.582], [2.171, 5.59, 23.214], [2.176, 7.109, 19.298], [0.918, 2.083, 21.626], [7.762, 8.765, 19.115], [2.649, 2.454, 12.794], [6.169, 5.585, 21.626], [0.966, 7.606, 15.694], [0.919, 5.584, 21.628], [0.952, 2.132, 17.647], [3.568, 10.394, 16.267], [3.317, 0.341, 23.633], [8.891, 2.082, 21.818], [9.556, 2.372, 14.685], [0.88, 7.334, 23.589], [0.876, 0.339, 23.584], [1.548, 4.76, 15.621], [5.789, 9.208, 19.497], [8.672, 1.039, 17.048], [10.007, 0.334, 22.109], [4.031, 2.834, 15.982], [6.166, 2.658, 17.588], [0.381, 3.786, 14.55], [5.479, 0.811, 13.77], [5.54, 9.047, 17.488], [7.119, 6.072, 17.857], [7.46, 8.787, 14.193], [1.604, 2.344, 14.736], [6.491, 7.43, 15.141], [2.368, 4.322, 19.337], [3.694, 3.876, 13.597], [6.472, 1.902, 15.062], [3.933, 5.718, 17.212], [8.229, 1.336, 15.416], [7.353, 5.951, 15.968], [0.335, 1.15, 14.325], [4.564, 8.835, 15.915], [0.417, 6.03, 16.067], [0.73, 1.013, 12.628], [6.344, 0.892, 12.297], [3.992, 6.504, 14.12]]}, "structure_after_r2SCAN": {"cell_angstrom": [10.5, 10.5, 29.0], "elements": "Si O O Si O O Si O O O O O O O O O O O Si Si O Si O O O O Si Si O O Si O O Si Si O Si O Si Si O O O O Si Si O O O O O O O Si Si O O O Si Si Si O O Si O O O Si O O O Si O Hf Hf O Hf O O O Hf O O Hf O O O O O O Hf Hf Hf O O O O Hf O Hf Hf O O Hf Hf O O Hf O Hf Hf O Hf O Hf O Hf O O O O O Hf O O Hf O O O Hf O O O O O O O O O O O Hf O Hf O O Al Al O O Al O O O O O O Al Te Al Te Al O O O", "tags": "110110010111001001101111011001000100010100000111100100100011011010001010111222122112212221121211222211121221122221121111221122121121211221221112111111111111111111111", "positions_angstrom": [[3.13, 8.291, 10.44], [3.556, 6.922, 9.692], [6.627, 9.704, 5.503], [10.123, 1.007, 11.221], [7.941, 6.087, 12.412], [6.718, 4.893, 7.696], [4.509, 2.993, 8.41], [5.895, 2.898, 9.23], [7.6, 8.615, 7.794], [2.164, 2.655, 10.771], [5.372, 5.991, 11.847], [7.109, 9.94, 10.016], [5.556, 5.339, 5.359], [1.045, 4.351, 6.02], [3.89, 9.632, 9.908], [8.348, 3.036, 8.36], [1.243, 9.675, 5.634], [7.314, 4.752, 10.308], [1.07, 5.323, 11.8], [0.204, 8.68, 6.41], [3.663, 8.064, 11.959], [7.23, 10.349, 11.595], [1.582, 0.098, 18.99], [0.095, 6.53, 12.282], [4.457, 6.346, 7.479], [7.034, 8.984, 12.416], [3.922, 6.512, 12.43], [7.862, 9.688, 6.579], [9.864, 2.401, 6.323], [0.701, 4.828, 10.312], [4.021, 10.445, 8.519], [7.293, 3.114, 5.911], [2.915, 6.08, 5.386], [0.885, 3.239, 9.965], [3.371, 5.82, 8.542], [4.822, 3.277, 6.83], [7.117, 3.914, 8.94], [0.214, 0.05, 10.076], [1.555, 5.878, 6.276], [6.859, 6.068, 11.161], [3.652, 4.265, 8.959], [3.831, 10.454, 5.399], [1.917, 5.953, 7.857], [3.85, 1.557, 8.609], [6.113, 4.17, 6.358], [5.393, 2.955, 16.006], [6.926, 7.28, 10.085], [0.792, 4.052, 12.803], [8.723, 0.493, 11.79], [1.891, 1.73, 6.252], [5.171, 9.845, 7.537], [3.665, 1.036, 13.339], [8.015, 0.734, 7.068], [0.844, 2.901, 6.756], [9.28, 6.523, 13.207], [9.223, 9.119, 5.901], [2.683, 10.059, 7.684], [0.941, 3.118, 8.37], [0.208, 9.009, 9.604], [7.713, 8.539, 9.428], [2.395, 0.167, 6.197], [2.615, 5.73, 11.84], [8.999, 7.958, 13.903], [8.362, 2.306, 6.889], [1.508, 8.36, 10.323], [4.749, 7.971, 5.48], [0.517, 7.113, 6.018], [4.431, 6.442, 5.865], [9.262, 8.354, 9.963], [0.293, 8.938, 8.017], [10.068, 2.478, 10.572], [5.069, 9.499, 5.938], [9.646, 5.446, 14.483], [3.506, 5.71, 19.012], [8.273, 0.119, 18.528], [3.164, 9.106, 21.634], [4.282, 7.358, 21.923], [5.647, 0.355, 23.396], [4.452, 7.422, 19.735], [3.163, 5.612, 21.635], [4.28, 0.357, 21.92], [4.467, 3.991, 19.772], [9.766, 9.023, 17.786], [6.945, 9.1, 23.024], [3.164, 2.109, 21.633], [9.656, 7.266, 19.804], [8.415, 5.604, 21.635], [5.691, 2.101, 21.437], [8.089, 0.351, 23.446], [8.343, 7.622, 16.248], [8.39, 7.26, 18.198], [1.697, 9.105, 23.028], [0.322, 5.455, 19.352], [2.84, 3.859, 23.447], [9.96, 3.728, 19.78], [8.281, 10.216, 14.731], [8.089, 3.849, 23.445], [4.279, 3.86, 21.921], [8.094, 7.353, 23.452], [6.942, 2.1, 23.022], [9.883, 8.968, 15.668], [0.567, 0.056, 15.467], [9.918, 5.838, 17.521], [1.694, 2.107, 23.023], [3.374, 4.919, 15.191], [0.398, 3.858, 23.397], [8.416, 9.1, 21.634], [0.723, 8.956, 19.36], [5.608, 9.828, 14.614], [9.533, 7.352, 21.926], [9.529, 3.852, 21.922], [0.445, 9.096, 21.444], [6.944, 5.602, 23.024], [9.699, 0.371, 19.826], [2.223, 1.555, 16.499], [2.846, 7.36, 23.454], [1.144, 2.219, 19.3], [6.508, 0.65, 19.156], [4.215, 0.246, 19.844], [3.067, 2.077, 18.32], [5.693, 9.099, 21.44], [5.652, 7.353, 23.397], [4.941, 2.1, 19.19], [5.549, 4.536, 15.504], [5.648, 3.856, 23.395], [1.694, 5.608, 23.027], [1.745, 7.12, 19.139], [0.441, 2.101, 21.439], [7.348, 8.76, 18.924], [2.482, 2.442, 12.735], [5.692, 5.603, 21.439], [0.752, 7.616, 15.644], [0.442, 5.601, 21.441], [0.606, 2.21, 17.461], [3.355, 10.461, 16.146], [2.84, 0.359, 23.446], [8.414, 2.1, 21.631], [9.348, 2.402, 14.552], [0.403, 7.352, 23.402], [0.398, 0.357, 23.396], [1.307, 4.75, 15.534], [5.386, 9.209, 19.317], [8.33, 1.181, 16.944], [9.53, 0.352, 21.922], [3.775, 2.832, 15.868], [5.844, 2.688, 17.494], [0.166, 3.803, 14.434], [5.322, 0.855, 13.648], [5.184, 8.946, 17.298], [6.802, 6.08, 17.584], [7.263, 8.813, 14.106], [1.391, 2.362, 14.635], [6.236, 7.412, 14.868], [1.929, 4.34, 19.172], [3.521, 3.874, 13.493], [6.244, 1.959, 14.942], [3.614, 5.714, 17.096], [8.004, 1.394, 15.287], [7.083, 5.954, 15.718], [0.124, 1.169, 14.229], [4.27, 8.904, 15.691], [0.19, 6.033, 15.95], [0.597, 1.029, 12.556], [6.244, 0.955, 12.211], [3.794, 6.478, 14.047]]}, "run_times": ["melt and quench of 2 cells with the learned potential PET-MAD, 64 runs (165 atoms): 1,908 to 4,987 s each on 4 vCPUs (AMD EPYC, Intel Xeon).", "r²SCAN relaxation, 128 runs (165 atoms): 108 to 736 s each on 16 vCPUs (AMD EPYC, Intel Xeon).", "HSE06 single point, 4 runs (165 atoms): 373 to 729 s each on 16 vCPUs (AMD EPYC, Intel Xeon)."]}